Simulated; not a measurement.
{"formula": "V2W2Cr", "space_group": "C2/m", "property": "magnetic ground state among collinear orders", "method": {"name": "r²SCAN", "program": "dft", "known_error": "On metals of V to Ni other than oxides and halides in our tests, it told rightly whether a magnet has a net moment or is an antiferromagnet in 82 of 96, made strong magnets' net moments 14% too large on average, and gave moments to 13 of 22 that have no magnetic order. Its competing phases and elements may have used any of our builds. Put on one zero, their energies agreed within 0.13 meV per atom in nine of ten, but about one magnetic run in fifty ended in another state."}, "notes": ["The values leave out spin–orbit coupling.", "r²SCAN puts the magnetic metals Cr, Fe and Co too low in energy beside many of their compounds, so one that has been made can seem unstable, most of all where that element is among its competing phases."], "values": {"magnetic_order": "none", "kind_of_order_is_decided_in_this_method": true, "net_moment_μB_per_formula_unit": 0.0}, "structure": {"cell": {"a": 9.12, "b": 4.254, "c": 7.479, "beta": 106.48}, "sites": [["V", "4i", 0.0451, 0, 0.3469], ["V", "4i", 0.1527, 0, 0.0495], ["W", "4i", 0.3455, 0, 0.4475], ["W", "4i", 0.452, 0, 0.1496], ["Cr", "4i", 0.2502, 0, 0.7504]], "relaxed_in": "r²SCAN", "starting_structure": "a calculated one from the Alexandria database"}, "ground_state": {"method": "r²SCAN", "program": "dft", "energy_above_hull_meV_per_atom": 63}, "notes_on_the_results": {"notes": ["No lower state came from starting with parallel or opposed spins."]}}